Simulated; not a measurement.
{"formula": "Mn3Sn2Se2", "space_group": "R-3m", "property": "Bader charges", "method": {"name": "r²SCAN, with Bader's analysis of the density", "program": "our DFT code", "known_error": "In our tests on over 100 crystals, our DFT code's and VASP's mean charges of an element differed by 0.01 e in the median, and by about 0.3 e at most, in perchlorates, where our DFT code's match a calculation with all the electrons."}, "notes": ["Sites are numbered by element in the order of the structure's list, and are given only where an element's atoms differ by 0.05 e or more.", "A Bader charge is not an oxidation state: in a salt it's usually smaller, and in an alloy it also counts how the atoms share the space.", "Our own script averages the atoms' charges, and gives any maximum of the density on a bond between two like atoms of a non-metal or metalloid to those atoms.", "Electrons between the atoms, as in an electride, count as an atom's unless the density has a maximum there.", "The values leave out spin–orbit coupling.", "The remaining notes are on the crystal's structure and ground state.", "r²SCAN can give a metal moments that are too large, or that the real one lacks, and can choose the wrong order.", "r²SCAN's large moments on Mn made several metals' volumes over 5% too large in our tests."], "caution": "The crystal's structure or ground state is in some doubt; see the notes after the results.", "structure": {"cell": {"a": 5.943, "c": 14.131}, "sites": [["Mn", "9d", 0.5, 0, 0.5], ["Sn", "3a", 0, 0, 0], ["Sn", "3b", 0, 0, 0.5], ["Se", "6c", 0, 0, 0.2886]], "relaxed_in": "r²SCAN", "starting_structure": "a calculated one from the Open Quantum Materials Database"}, "values": {"mean_charges_e": {"Mn": 0.64, "Sn": -0.07, "Se": -0.89}, "charges_of_unlike_sites_e": {"Sn1": -0.11, "Sn2": -0.02}, "mean_basin_volumes_Å3": {"Mn": 13.5, "Sn": 26.4, "Se": 25.3}}, "ground_state": {"method": "r²SCAN", "program": "our DFT code", "energy_above_hull_meV_per_atom": 238, "magnetic_order": "ferrimagnetic"}, "notes_on_the_results": {"notes": ["The remaining notes are on the crystal's structure and ground state.", "In its magnetic order, a distortion strains the crystal by up to 0.8%, which is averaged out in the structure that is given."]}, "run_times": {"this_property": ["Our DFT code, r²SCAN single point with Bader charges (7 atoms, 600 k-points, spin-polarised): 36 s on 16 vCPUs (AMD EPYC)."]}}